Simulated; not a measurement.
{"formula": "V(C4O4)(OH)·3H2O", "space_group": "P-1", "property": "magnetic ground state among collinear orders", "method": {"name": "r²SCAN+U+rVV10 (U = 1 eV on V)", "program": "dft", "known_error": "On oxides and halides with a U in our tests, it told rightly whether a magnet has a net moment or is an antiferromagnet in 158 of 184, missed measured ordered moments by 0.3 μB on average, and gave an order to 10 of 11 that really have none. Its competing phases and elements may have used any of our builds. Put on one zero, their energies agreed within 0.13 meV per atom in nine of ten, but about one magnetic run in fifty ended in another state."}, "notes": ["The moments are spins alone, and a site's is that within a sphere whose radius is about 0.4 of its atom's shortest bond.", "In our tests on oxides, the gap in r²SCAN with a U missed measured ones by 0.5 eV on average, and was about as often too wide as too narrow."], "caution": "Some of these results are doubtful; see the notes after them.", "structure": {"cell": {"a": 7.335, "b": 7.265, "c": 8.183, "alpha": 105.64, "beta": 96.77, "gamma": 112.16}, "sites": [["V", "2i", 0.1948, 0.1942, 0.1061], ["H", "2i", 0.0829, 0.8393, 0.1504], ["H", "2i", 0.1104, 0.4852, 0.78], ["H", "2i", 0.1665, 0.7127, 0.915], ["H", "2i", 0.2867, 0.5538, 0.0495], ["H", "2i", 0.3634, 0.6142, 0.2607], ["H", "2i", 0.4145, 0.7067, 0.7853], ["H", "2i", 0.4724, 0.2268, 0.3685], ["C", "2i", 0.0705, 0.878, 0.644], ["C", "2i", 0.1453, 0.8781, 0.4851], ["C", "2i", 0.2538, 0.0674, 0.7466], ["C", "2i", 0.3272, 0.0743, 0.5896], ["O", "2i", 0.0767, 0.8813, 0.0453], ["O", "2i", 0.0767, 0.7653, 0.3282], ["O", "2i", 0.0935, 0.2346, 0.3291], ["O", "2i", 0.2237, 0.6148, 0.8633], ["O", "2i", 0.2743, 0.5001, 0.1482], ["O", "2i", 0.3254, 0.1894, 0.9032], ["O", "2i", 0.4546, 0.2366, 0.2492], ["O", "2i", 0.4782, 0.204, 0.5612]], "relaxed_in": "r²SCAN+U+rVV10 (U = 1 eV on V)", "starting_structure": "a measured one from the Crystallography Open Database"}, "values": {"magnetic_order": "ferromagnetic", "kind_of_order_is_decided_in_this_method": false, "net_moment_μB_per_formula_unit": 2.0, "magnetisation_T": 0.12, "site_moments_μB": {"V": 1.54}, "list_of_orders": [{"order": "spins opposed in none of the V–V pairs at 3.04 Å, none at 5.81 Å, none at 6.30 Å and all at 6.64 Å", "energy_meV_per_magnetic_atom": -0.1}, {"order": "spins opposed in none of the V–V pairs at 3.04 Å, all at 5.81 Å, none at 6.30 Å and none at 6.64 Å", "energy_meV_per_magnetic_atom": 0.0}, {"order": "spins opposed in none of the V–V pairs at 3.04 Å, none at 5.81 Å, all at 6.30 Å and all at 6.64 Å", "energy_meV_per_magnetic_atom": 0.0}, {"order": "spins opposed in none of the V–V pairs at 3.04 Å, all at 5.81 Å, all at 6.30 Å and none at 6.64 Å", "energy_meV_per_magnetic_atom": 0.0}, {"order": "parallel spins", "energy_meV_per_magnetic_atom": 0}, {"order": "spins opposed in all of the V–V pairs at 3.04 Å, none at 5.81 Å, none at 6.30 Å and none at 6.64 Å", "energy_meV_per_magnetic_atom": 7.7}]}, "ground_state": {"method": "r²SCAN+U+rVV10", "program": "dft", "energy_above_hull_meV_per_atom": 134}, "notes_on_the_results": {"notes": ["By their coarse meshes of k-points, the list's energies can be several meV off.", "Its volume ends 5% smaller than in the measured structure from which it began. The calculation leaves out thermal and zero-point expansion.", "The magnetic order is undecided, since the lowest states are too close to rank with confidence. One of them has opposed spins and no net moment, and the values are for another.", "No state is clearly lower than this one, of those found from 18 collinear starts. The list's distances and energies, per V, are from rougher runs with fewer k-points, on the structure relaxed from parallel spins. With the full k-points, and relaxed only where that promised a gain, the best other state lies 0.1 meV per V lower. That is so slight that parallel spins are shown by convention. The gap depends on the order: in r²SCAN+U+rVV10 and on the same k-points, another state, with opposed spins and no net moment, has a gap that is 0.06 eV wider. The list leaves out further states, from 0.0 up.", "The electrons with a U may settle in several states, and this is the lowest that a search found in this cell."]}}